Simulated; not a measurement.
{"formula": "Li2CdSiO4", "space_group": "Pmn2_1", "property": "second-order optical susceptibility", "method": {"name": "r²SCAN perturbation theory to third order, for the electrons at low frequency with the ions held", "program": "The DFT code, with our own scripts for the figures over directions", "known_error": "In our tests on 17 crystals with gaps over 1.5 eV in r²SCAN, a main entry was typically 15% from the one measured with infrared light and at worst 3 times it, in NaNO₂, and small entries were far rougher."}, "notes": ["The response has local fields but no excitons, and keeps r²SCAN's own gap, which is about 3.6 eV on its k-mesh, though a mesh can miss the band edges.", "d is half of χ⁽²⁾, in Voigt's notation with x, y and z along a, b and c. Symmetry, and Kleinman's at low frequency, gives the entries that aren't listed, and all change sign in the inverted crystal.", "A powder's d is Kurtz and Perry's root mean square over orientations, which ignores phase matching. The largest d is a size, without its sign.", "Miller's ratio is the powder's d over the cube of the mean linear susceptibility.", "The remaining notes are on the crystal's structure and ground state.", "The gap in r²SCAN is typically 20 to 30% too narrow, by our tests."], "values": {"powder_d_pm_per_V": 0.36, "largest_d_with_pump_and_harmonic_polarised_alike_pm_per_V": 0.57, "light_polarised_for_that_d": "at θ = 43° from z and φ = 0° from x", "d_pm_per_V": {"d33": -0.44, "d31": -0.39, "d32": 0.34}, "refractive_indices_for_light_polarised": {"along a": 1.775, "along b": 1.705, "along c": 1.757}, "miller_ratio_pm_per_V": 0.042}, "structure": {"cell": {"a": 6.505, "b": 5.323, "c": 5.043}, "sites": [["Li", "4b", 0.2495, 0.1703, 0], ["Cd", "2a", 0, 0.3226, 0.4962], ["Si", "2a", 0, 0.6871, 0.0071], ["O", "2a", 0, 0.3854, 0.9329], ["O", "2a", 0, 0.7112, 0.3305], ["O", "4b", 0.2024, 0.8272, 0.8831]], "relaxed_in": "r²SCAN", "starting_structure": "a calculated one from the Materials Cloud three-dimensional crystals database, as copied in the data set Massive Atomic Diversity"}, "ground_state": {"method": "r²SCAN", "program": "dft", "energy_above_hull_meV_per_atom": 0, "magnetic_order": "none"}, "run_times": {"this_property": ["r²SCAN DFPT Raman tensors and χ⁽²⁾ with their ground state (16 atoms, 3×3×3 k-mesh, 100-point k-mesh for the density and further k-points of its own for the field's response): 87 s on 16 vCPUs (Intel Xeon)."]}}